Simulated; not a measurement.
{"formula": "C8H8Br2CoN4", "space_group": "I4_122", "property": "band gap and magnetic moments under pressure", "method": {"name": "r²SCAN+rVV10, from cells of slightly less and more volume with the shape and atoms relaxed, at 0 K", "program": "dft", "known_error": "In our tests of r²SCAN on nine mostly stiff crystals without moments, the gap's dE/d ln V was on average 1.0 eV from the measured one and its dE/dP 7 meV per GPa, though a soft crystal's error per GPa can be many times that, and those tests say nothing of a magnet's slopes."}, "notes": ["The remaining notes are on the crystal's structure and ground state.", "Without a U, the gap in r²SCAN+rVV10 of a compound with moments on an open d shell can be several times too narrow.", "r²SCAN+rVV10 can choose the wrong magnetic order, or give one to a crystal that really has none."], "caution": "Some of these results are doubtful; see the notes after them.", "values": {"gap_slope_with_pressure_meV_per_GPa": -21.9, "gap_slope_with_log_volume_eV": 0.43, "least_direct_gap_slope_with_log_volume_eV": 0.4, "log_moment_slope_with_log_volume": -0.01, "hydrostatic_bulk_modulus_GPa": 19.6}, "structure": {"cell": {"a": 7.478, "c": 19.612}, "sites": [["Co", "4a", 0, 0, 0], ["C", "8f", 0.583, 0.25, 0.125], ["C", "8f", 0.9403, 0.25, 0.125], ["C", "16g", 0.1621, 0.679, 0.9249], ["N", "16g", 0.1418, 0.6581, 0.1743], ["H", "8f", 0.0849, 0.25, 0.125], ["H", "8f", 0.4386, 0.25, 0.125], ["H", "16g", 0.0919, 0.6141, 0.9663], ["Br", "8d", 0.2437, 0.2437, 0]], "relaxed_in": "r²SCAN+rVV10", "starting_structure": "a measured one from the Crystallography Open Database"}, "ground_state": {"method": "r²SCAN+rVV10", "program": "dft", "energy_above_hull_meV_per_atom": 223, "band_gap_eV": 1.63, "magnetic_order": "antiferromagnetic"}, "notes_on_the_results": {"notes": ["With 2% less and more volume (steps of 0.02 in ln V), and the shape and atoms relaxed, in the same magnetic order, the pressure changes by +0.43 and −0.36 GPa, which is a bulk modulus of 19.6 GPa. Each 1% of volume changes a by 0.54% and c by −0.08%.", "The r²SCAN+rVV10 gap changes by −10 meV when squeezed and by +7 meV when stretched, so dE/d ln V is 0.43 eV and dE/dP is −21.9 meV per GPa.", "The least direct gap changes by −9 meV when squeezed and by +7 meV when stretched, so its dE/d ln V is 0.40 eV and its dE/dP is −20.5 meV per GPa.", "The integral of the spin density's size, which is 0.13 μB per atom, changes by +0.01% when squeezed and by −0.01% when stretched, so d ln m/d ln V is −0.01.", "A slope of under 1 eV in the volume is within the method's error, so even its sign is unsure."]}, "run_times": {"this_property": ["r²SCAN+rVV10 relaxation in a fixed cell, 5 runs (46 atoms, 75 k-points, spin-polarised): from 43 s (2 steps) to 2.2 min (6 steps) on 16 vCPUs (AMD EPYC), summing to 6.2 min.", "r²SCAN+rVV10 single point with band energies, 3 runs (46 atoms, 75 k-points, bands at 21 k-points, spin-polarised): 32 to 40 s each on 16 vCPUs (AMD EPYC), summing to 1.8 min.", "Together these used 2.1 vCPU-hours."]}}